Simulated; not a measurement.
{"material": "amorphous Y₀.₈Al₀.₂O₁.₅ on 4H-SiC", "family": "amorphous insulators on GaN and silicon carbide", "design": {"channel": "4H-SiC", "host": "Y", "guest": "Al", "share": 0.2, "nitrogen": 0}, "what": "one cell of amorphous Y₀.₈Al₀.₂O₁.₅", "formula": "Al8Y32O60", "method": "Quenched from the melt with the learned potential PET-MAD, which also gave the vibrations, and relaxed with its cell in r²SCAN (our DFT code). The gap with vibrations is from one snapshot, so its difference from the gap at rest is noisy. A gap is at Γ. It passes over one filled level for every 20 anions, and up to as many empty ones that are spread over fewer than ten atoms. The optical permittivity is from r²SCAN in VASP.", "check_against_measurements": {"summary": "Barriers for holes were compared with 18 photoemission values from three groups, mostly of simple oxides on GaN. A change of insulator within one group's values was 0.63 eV off, against 1.03 eV for predicting no change, but among the metal oxides alone it was hardly better than predicting no change. Barriers for electrons failed the same check (1.6 eV off, no better than no change), and oxynitrides, the interface's own dipole and the other properties are unchecked.", "properties": {"barrier for holes": {"bar": "missed, with an error in a change of 0.63 eV, where 0.5 was allowed and predicting no change gives 1.03", "least_change_taken_as_resolved": "0.65 eV"}}, "failed": {"barrier for electrons": "an error in a change of 1.63 eV, against a bar of 0.50 and 1.60 for predicting no change"}}, "known_limit": "Against 12 measured cases on GaN and SiC, ten of this method's conduction edges were within about 0.8 eV, as often high as low. MgO's was about 3 eV too low, and that of an oxide of Al and Ti 1.5 eV too high. So a change in the barrier for electrons between insulators was no better than predicting none.", "caveats": ["By our own rule, a cell is partly crystallised if its cations' strongest Bragg peak is over half a perfect crystal's. Glassy ones have 0.15 to 0.4 of it, and some lie between.", "The hybrid's gaps of these glasses can miss those of real films by about 2 eV either way. Silica's is 9.9 eV against a measured 8.9 (Afanas'ev and Stesmans, 2000), and MgO's barriers on GaN are 2.3 eV for holes and 0.1 for electrons, against a measured 1.2 and 2.8 (Supardan and colleagues, 2019)."], "quench_ps": 13.8, "partly_crystallised": false, "density_g_cm3": 4.801, "optical_permittivity_zz": 3.647, "gap_ev": {"r2scan": 4.293, "hse06": 5.306, "dielectric_dependent_pbe0": 6.263, "dielectric_dependent_pbe0_with_vibrations": 6.192}, "cations": {"Al": {"anions_around": 4.0, "median_bond_angstrom": 1.763}, "Y": {"anions_around": 6.75, "median_bond_angstrom": 2.315}}, "largest_force_left_ev_angstrom": 0.042, "structure_from_learned_potential": {"lattice_angstrom": [[11.287, 0.0, 0.0], [0.0, 11.287, 0.0], [0.0, 0.0, 11.287]], "sites_fractional": [["Al", 0.4005, 0.9076, 0.9818], ["Y", 0.4038, 0.9432, 0.4316], ["Al", 0.0497, 0.5532, 0.7839], ["Y", 0.6063, 0.463, 0.6408], ["Y", 0.9141, 0.1988, 0.5742], ["O", 0.7465, 0.2848, 0.2158], ["O", 0.1188, 0.8698, 0.9869], ["Y", 0.309, 0.5712, 0.4966], ["O", 0.4631, 0.284, 0.9691], ["O", 0.4971, 0.5963, 0.5319], ["O", 0.0048, 0.0394, 0.2378], ["O", 0.1219, 0.6767, 0.8483], ["O", 0.9069, 0.6969, 0.0075], ["Y", 0.629, 0.3597, 0.0769], ["O", 0.3483, 0.9813, 0.1112], ["O", 0.5534, 0.9593, 0.3171], ["O", 0.0163, 0.292, 0.2166], ["O", 0.4813, 0.4958, 0.1112], ["Y", 0.3632, 0.177, 0.092], ["O", 0.5157, 0.7158, 0.2733], ["Y", 0.8875, 0.887, 0.3016], ["O", 0.056, 0.0657, 0.5116], ["Al", 0.1326, 0.767, 0.3493], ["O", 0.3898, 0.4983, 0.3158], ["Y", 0.7501, 0.6268, 0.8802], ["O", 0.53, 0.8272, 0.5571], ["Y", 0.917, 0.6345, 0.5442], ["Y", 0.9626, 0.9126, 0.5967], ["O", 0.2431, 0.8729, 0.3327], ["O", 0.9049, 0.0332, 0.9491], ["O", 0.0719, 0.5405, 0.6275], ["O", 0.9666, 0.2734, 0.97], ["O", 0.3413, 0.9918, 0.8629], ["Y", 0.6966, 0.0265, 0.9185], ["O", 0.8947, 0.7609, 0.7012], ["Y", 0.8334, 0.3348, 0.8379], ["Y", 0.0969, 0.1724, 0.3407], ["Y", 0.1606, 0.9539, 0.1471], ["O", 0.6098, 0.6763, 0.734], ["O", 0.7705, 0.1825, 0.438], ["Y", 0.6489, 0.1656, 0.6015], ["O", 0.8992, 0.5199, 0.811], ["O", 0.7698, 0.3155, 0.6489], ["O", 0.7628, 0.756, 0.2458], ["O", 0.5524, 0.932, 0.0057], ["Y", 0.3142, 0.5795, 0.8738], ["Y", 0.068, 0.455, 0.3278], ["Y", 0.4103, 0.2817, 0.4102], ["O", 0.7272, 0.2157, 0.9723], ["O", 0.7473, 0.8418, 0.8697], ["Y", 0.1534, 0.3512, 0.6555], ["O", 0.903, 0.5295, 0.3651], ["O", 0.2695, 0.1253, 0.4199], ["Y", 0.6493, 0.7004, 0.424], ["O", 0.4255, 0.4679, 0.7728], ["O", 0.9988, 0.249, 0.7369], ["O", 0.7904, 0.8241, 0.4871], ["O", 0.5816, 0.3429, 0.4818], ["O", 0.1721, 0.6186, 0.3701], ["Y", 0.6098, 0.8578, 0.1746], ["Y", 0.6467, 0.127, 0.2997], ["Y", 0.8413, 0.5921, 0.1738], ["O", 0.7575, 0.0085, 0.1869], ["O", 0.6613, 0.5245, 0.2893], ["O", 0.6478, 0.4258, 0.842], ["O", 0.2805, 0.3904, 0.513], ["Al", 0.5056, 0.3516, 0.8372], ["Y", 0.8815, 0.1696, 0.1148], ["Y", 0.4127, 0.0868, 0.7153], ["Y", 0.1111, 0.3618, 0.0527], ["O", 0.2925, 0.9548, 0.6072], ["O", 0.0389, 0.3111, 0.4709], ["O", 0.2325, 0.1734, 0.6789], ["O", 0.2624, 0.3292, 0.194], ["O", 0.1528, 0.4428, 0.8386], ["O", 0.247, 0.5331, 0.06], ["O", 0.4924, 0.2271, 0.2331], ["O", 0.818, 0.0339, 0.6417], ["O", 0.0246, 0.52, 0.1448], ["Y", 0.7523, 0.3905, 0.3956], ["Al", 0.3379, 0.464, 0.1674], ["Al", 0.4836, 0.7052, 0.6459], ["Y", 0.0983, 0.6776, 0.0543], ["O", 0.049, 0.7882, 0.2157], ["O", 0.7353, 0.5177, 0.0391], ["O", 0.4887, 0.1111, 0.5069], ["O", 0.3328, 0.694, 0.6852], ["O", 0.068, 0.9498, 0.7567], ["O", 0.5167, 0.2541, 0.7186], ["Y", 0.0654, 0.1196, 0.8713], ["Al", 0.5182, 0.5645, 0.2475], ["O", 0.6006, 0.0216, 0.7449], ["Al", 0.2054, 0.0758, 0.5595], ["Y", 0.9428, 0.8487, 0.8866], ["Y", 0.6981, 0.8608, 0.6762], ["Y", 0.2323, 0.844, 0.7877], ["O", 0.3517, 0.7651, 0.9378], ["O", 0.174, 0.1547, 0.0345], ["O", 0.0192, 0.7941, 0.4527], ["O", 0.7407, 0.5558, 0.5334]]}, "structure_after_r2scan": {"lattice_angstrom": [[11.391, 0.057, -0.074], [0.057, 11.476, 0.175], [-0.074, 0.175, 10.642]], "sites_fractional": [["Al", 0.4024, 0.9208, 0.0172], ["Y", 0.4066, 0.9553, 0.4173], ["Al", 0.0507, 0.5629, 0.7794], ["Y", 0.6173, 0.4711, 0.6182], ["Y", 0.9081, 0.1898, 0.5866], ["O", 0.7474, 0.2567, 0.1964], ["O", 0.1273, 0.8629, 0.9989], ["Y", 0.2911, 0.5612, 0.5535], ["O", 0.4099, 0.2491, 0.9087], ["O", 0.4808, 0.5984, 0.5437], ["O", 0.0071, 0.0344, 0.2618], ["O", 0.1166, 0.6847, 0.8433], ["O", 0.9172, 0.6864, 0.0049], ["Y", 0.6376, 0.3543, 0.0534], ["O", 0.3539, 0.9794, 0.1618], ["O", 0.5719, 0.9174, 0.3031], ["O", 0.0098, 0.2979, 0.2375], ["O", 0.4837, 0.4908, 0.0714], ["Y", 0.3585, 0.1665, 0.0863], ["O", 0.551, 0.6958, 0.2187], ["Y", 0.8914, 0.8787, 0.302], ["O", 0.0615, 0.063, 0.5284], ["Al", 0.1341, 0.759, 0.371], ["O", 0.4219, 0.482, 0.299], ["Y", 0.7684, 0.65, 0.8629], ["O", 0.5268, 0.8346, 0.5496], ["Y", 0.9036, 0.6275, 0.5511], ["Y", 0.9573, 0.9124, 0.6033], ["O", 0.2361, 0.871, 0.3645], ["O", 0.9147, 0.0344, 0.958], ["O", 0.0904, 0.5407, 0.6196], ["O", 0.973, 0.2592, 0.9852], ["O", 0.3136, 0.005, 0.9091], ["Y", 0.7138, 0.0488, 0.9057], ["O", 0.8679, 0.7772, 0.7205], ["Y", 0.8685, 0.356, 0.8443], ["Y", 0.1057, 0.1732, 0.3515], ["Y", 0.1634, 0.9491, 0.1705], ["O", 0.6023, 0.7029, 0.7552], ["O", 0.7688, 0.1705, 0.4357], ["Y", 0.6364, 0.181, 0.5928], ["O", 0.8928, 0.5463, 0.7513], ["O", 0.7696, 0.3247, 0.6491], ["O", 0.7806, 0.7422, 0.2394], ["O", 0.5436, 0.9848, 0.009], ["Y", 0.3933, 0.59, 0.8963], ["Y", 0.0819, 0.4542, 0.3616], ["Y", 0.4151, 0.2929, 0.3999], ["O", 0.7247, 0.2346, 0.9276], ["O", 0.7391, 0.8485, 0.9188], ["Y", 0.1492, 0.3454, 0.67], ["O", 0.902, 0.5141, 0.3782], ["O", 0.2782, 0.1251, 0.4362], ["Y", 0.6366, 0.7429, 0.4012], ["O", 0.311, 0.4492, 0.7509], ["O", 0.9998, 0.2395, 0.7479], ["O", 0.7853, 0.8587, 0.4822], ["O", 0.5964, 0.3531, 0.4606], ["O", 0.187, 0.6179, 0.3865], ["Y", 0.6448, 0.848, 0.1228], ["Y", 0.6387, 0.1044, 0.2857], ["Y", 0.8523, 0.5755, 0.1664], ["O", 0.7686, 0.9956, 0.1712], ["O", 0.6806, 0.4831, 0.2275], ["O", 0.5388, 0.4605, 0.8179], ["O", 0.2573, 0.3872, 0.4869], ["Al", 0.4311, 0.3553, 0.7881], ["Y", 0.8972, 0.1543, 0.1303], ["Y", 0.4068, 0.0983, 0.7629], ["Y", 0.1073, 0.3631, 0.0638], ["O", 0.3122, 0.963, 0.6344], ["O", 0.0346, 0.3019, 0.4907], ["O", 0.2234, 0.1674, 0.7074], ["O", 0.2734, 0.326, 0.1897], ["O", 0.0764, 0.433, 0.863], ["O", 0.2593, 0.5342, 0.0463], ["O", 0.5022, 0.2297, 0.2037], ["O", 0.816, 0.0331, 0.6815], ["O", 0.0397, 0.5192, 0.1602], ["Y", 0.7676, 0.362, 0.3668], ["Al", 0.3491, 0.456, 0.1559], ["Al", 0.4849, 0.7156, 0.6467], ["Y", 0.1139, 0.6706, 0.0582], ["O", 0.0563, 0.7833, 0.2258], ["O", 0.7727, 0.4862, 0.9856], ["O", 0.5173, 0.1148, 0.4496], ["O", 0.3461, 0.7012, 0.7141], ["O", 0.0713, 0.9437, 0.7642], ["O", 0.4745, 0.2704, 0.6622], ["Y", 0.0799, 0.1115, 0.8828], ["Al", 0.5408, 0.5474, 0.2183], ["O", 0.5892, 0.0373, 0.7368], ["Al", 0.2106, 0.0703, 0.581], ["Y", 0.946, 0.8557, 0.9041], ["Y", 0.6887, 0.8768, 0.6739], ["Y", 0.2376, 0.8432, 0.8095], ["O", 0.3779, 0.7776, 0.9665], ["O", 0.1634, 0.1386, 0.0785], ["O", 0.0131, 0.7803, 0.4713], ["O", 0.7211, 0.6022, 0.5249]]}, "run_times": ["r²SCAN and HSE06 on the channel's crystal in our DFT code (8 atoms): 8 s on 16 vCPUs (Intel Xeon).", "melt, quench and vibrations of the glass with PET-MAD, 6 runs (100 atoms): 1,628 to 1,835 s each on 4 vCPUs (AMD EPYC, Intel Xeon).", "r²SCAN relaxation of the glass in our DFT code, 6 runs (100 atoms): 88 to 340 s each on 16 vCPUs (AMD EPYC, Intel Xeon).", "levels of the glass in our DFT code, once with HSE06 and twice with dielectric-dependent PBE0, 6 runs (100 atoms): 212 to 380 s each on 16 vCPUs (AMD EPYC, Intel Xeon).", "melt and quench of the insulator on the channel with PET-MAD, 10 runs (280 atoms): 792 to 1,312 s each on 16 vCPUs (AMD EPYC, Intel Xeon).", "r²SCAN relaxation of the stack in our DFT code, 10 runs (376 atoms): 216 to 580 s each on 16 vCPUs (AMD EPYC, Intel Xeon)."]}